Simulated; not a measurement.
{"formula": "TeSe", "space_group": "I4/m", "property": "orbital make-up of the electronic states", "method": {"name": "r²SCAN+rVV10, with Löwdin's projections of the states", "program": "our DFT code", "known_error": "In our tests on 61 crystals, our DFT code and VASP agreed within 0.05 eV on a centre and 1 point on a share nine times in ten, but another choice of orbitals often changes a share by 10 to 60% of itself, and typically moves a centre by 0.1 eV, or by 0.3 for an early metal's d and 0.7 for a metal's p."}, "notes": ["Our DFT code projects the states on free atoms' orbitals, made orthogonal by Löwdin's method, and our own script averages over energy, so counts and shares are approximate.", "A shell's centre is the mean energy of the middle 80% of its filled states, over all its element's atoms, and its marks are the means around their 10% and 90% points. Its count includes its share of the bonds, so a formally empty shell has one too.", "Energies are from the Fermi level, and states are counted down to −17 eV. A shell may have gaps between its marks, so its centre is a mean and needn't be a level. Weight in a distant band can pull a mark far out, and the centre too.", "Densities of states are of both spins, and are converged to about 5%, except beside narrow peaks and in dips. Those at the Fermi level are averaged over about 0.1 eV, so beside a steep edge they take in its tail.", "The rest of the states lies in shells that aren't named, such as most elements' outer s, or in no orbital, as between the atoms.", "These states are calculated without spin–orbit coupling, which would split Se 4p and Te 5p."], "caution": "The crystal's structure or ground state is in some doubt; see the notes after the results.", "values": {"filled_shells": {"Te 5s": {"electrons_per_atom": 1.9, "centre_eV": -11.27, "lower_mark_eV": -14.2, "upper_mark_eV": -6.0}, "Te 5p": {"electrons_per_atom": 3.7, "centre_eV": -3.27, "lower_mark_eV": -7.5, "upper_mark_eV": -0.6}, "Se 4p": {"electrons_per_atom": 4.3, "centre_eV": -3.39, "lower_mark_eV": -6.9, "upper_mark_eV": -1.1}}, "states_at_the_fermi_level_per_eV_per_atom": 0.39, "mean_states_per_eV_per_atom_in_ranges_from_the_fermi_level": {"−1.5 to 0 eV": 0.57, "−0.3 to 0 eV": 0.49, "0 to 0.3 eV": 0.36, "0 to 1.5 eV": 0.46}, "shares_at_the_fermi_level_percent": {"Te 5p": 59, "Se 4p": 34, "Te 5s": 2, "the rest": 4}, "states_at_the_fermi_level_per_eV_per_atom_of_its_element": {"Te 5s": 0.017, "Te 5p": 0.47, "Se 4p": 0.27}}, "structure": {"cell": {"a": 8.998, "c": 5.848}, "sites": [["Te", "8h", 0.097, 0.2618, 0], ["Se", "8h", 0.2134, 0.6106, 0]], "relaxed_in": "r²SCAN+rVV10", "starting_structure": "a calculated one from the Alexandria database"}, "ground_state": {"method": "r²SCAN+rVV10", "program": "our DFT code", "energy_above_hull_meV_per_atom": 134, "magnetic_order": "none"}, "notes_on_the_results": {"notes": ["Within 1.5 eV of the Fermi level the density of states, per eV and atom and averaged over about 0.1 eV, is highest (0.67) at −1.00 eV. Within 1.5 eV of the Fermi level it is lowest (0.34) at +0.15 eV.", "The remaining notes are on the crystal's structure and ground state.", "The crystal's relaxation moved far from the starting structure.", "Another structure of this formula, one from the Materials Project in space group P1, whose strongest bonds, judged by their lengths, form chains, lies 133 meV per atom below the crystal."]}, "run_times": {"this_property": ["Our DFT code, r²SCAN+rVV10 single point with density of states (8 atoms, 7×7×7 k-mesh, 14×14×14 k-mesh for the density of states): 35 s on 16 vCPUs (AMD EPYC)."]}}